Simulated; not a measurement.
{"formula": "C14H13N3O4S", "space_group": "P-1", "property": "spin–orbit splittings at the band edges", "method": {"name": "r²SCAN with spin–orbit coupling", "program": "dft", "known_error": "In our tests on 11 semiconductors with no atom heavier than tellurium, r²SCAN's split-off energies were typically 5% under the measured ones (in Carrier and Wei, arXiv:cond-mat/0403409), while its gaps are usually too narrow, and its spin splittings have had only one test against measurement (Sakano et al., arXiv:1205.3005)."}, "notes": ["The bands, and so the gap, were made self-consistent with spin–orbit coupling, with no atom moved.", "The crystal has an inversion, which with time reversal keeps every level twofold, so no band's spins are split.", "Coordinates of k are in the reciprocal axes of the conventional cell."], "caution": "The crystal's structure or ground state is in some doubt; see the notes after the results.", "values": {"r²SCAN_gap_without_the_coupling_eV": 2.0, "r²SCAN_gap_with_the_coupling_eV": 2.0, "valence_top_at": "zone-boundary point k = (0.5, 0, 0)", "conduction_bottom_at": "Γ", "valence_spin_splitting_meV": 0, "valence_spin_splitting_coefficient_α_eV_Å": 0, "conduction_spin_splitting_meV": 0, "conduction_spin_splitting_coefficient_α_eV_Å": 0}, "structure": {"cell": {"a": 5.517, "b": 10.315, "c": 11.818, "alpha": 94.71, "beta": 93.8, "gamma": 98.72}, "sites": [["C", "2i", 0.0021, 0.3185, 0.0457], ["C", "2i", 0.0623, 0.8565, 0.8335], ["C", "2i", 0.1287, 0.7418, 0.8715], ["C", "2i", 0.1317, 0.0887, 0.1226], ["C", "2i", 0.2009, 0.2679, 0.0017], ["C", "2i", 0.247, 0.4245, 0.5707], ["C", "2i", 0.2619, 0.1517, 0.0409], ["C", "2i", 0.2638, 0.1919, 0.5089], ["C", "2i", 0.3413, 0.3356, 0.9136], ["C", "2i", 0.3395, 0.545, 0.6294], ["C", "2i", 0.3225, 0.5466, 0.2889], ["C", "2i", 0.3684, 0.3147, 0.5759], ["C", "2i", 0.4171, 0.6675, 0.3493], ["C", "2i", 0.4407, 0.4392, 0.3014], ["H", "2i", 0.052, 0.5935, 0.9858], ["H", "2i", 0.0885, -0.0036, 0.3792], ["H", "2i", 0.0771, 0.4113, 0.5168], ["H", "2i", 0.1799, -0.0016, 0.1522], ["H", "2i", 0.1554, 0.5388, 0.2338], ["H", "2i", 0.2812, 0.7014, 0.837], ["H", "2i", 0.2442, 0.6287, 0.6211], ["H", "2i", 0.248, 0.3042, 0.8292], ["H", "2i", 0.3432, 0.1037, 0.5207], ["H", "2i", 0.3541, 0.4425, 0.9276], ["H", "2i", 0.4136, 0.1105, 0.0061], ["H", "2i", 0.3638, 0.3437, 0.258], ["H", "2i", 0.5261, 0.3104, 0.912], ["O", "2i", 0.1674, 0.7706, 0.2349], ["O", "2i", 0.2923, 0.0713, 0.7608], ["O", "2i", 0.2927, 0.8668, 0.4025], ["O", "2i", 0.4029, 0.8542, 0.6922], ["N", "2i", 0.0165, 0.929, 0.6175], ["N", "2i", 0.0781, 0.1906, 0.4368], ["N", "2i", 0.284, 0.7754, 0.3274], ["S", "2i", 0.2226, 0.9328, 0.7269]], "relaxed_in": "r²SCAN+rVV10", "starting_structure": "a measured one from the Crystallography Open Database"}, "ground_state": {"method": "r²SCAN+rVV10", "program": "dft", "energy_above_hull_meV_per_atom": 359, "magnetic_order": "none"}, "notes_on_the_results": {"notes": ["Without the coupling, neither edge is a threefold level that lies clear of the other bands, so no split-off energy is given.", "The remaining notes are on the crystal's structure and ground state.", "Its volume ends 8% smaller than in the measured structure from which it began. The calculation leaves out thermal and zero-point expansion.", "In our tests on crystals of molecules, so narrow a gap in r²SCAN+rVV10 was typically 25 to 40% narrower than HSE06's, which may itself be too narrow."]}, "run_times": {"this_property": ["r²SCAN single point, 2 runs (70 atoms): 9 s (16 k-points) and 24 s (72 k-points) on 16 vCPUs (AMD EPYC).", "r²SCAN single point with band energies, 3 runs (70 atoms, 16 k-points): from 12 s (bands at 15 k-points) to 34 s (bands at 80 k-points) on 16 vCPUs (AMD EPYC), summing to 79 s.", "r²SCAN+SOC single point with band energies (70 atoms, 16 k-points, with a search for the band edges over many further k-points): 32 s on 16 vCPUs (AMD EPYC).", "Together these used 38 vCPU-minutes."]}}